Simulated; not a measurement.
{"formula": "K2SnO3", "space_group": "Pnma", "property": "refractive index and optical absorption", "method": {"name": "r²SCAN by independent particles, moved to HSE06's gap, without excitons, local fields, phonons or spin–orbit coupling", "program": "dft", "known_error": "In our tests on 54 crystals with direct gaps over 1.2 eV, it missed the refractive index measured below the gap by 3% on average, while Abbe numbers were about a quarter too high, and absorption near the edge was often only half the measured."}, "notes": ["The onsets share the error of HSE06's gap. In our tests on 31 oxides and halides of Zn, Cd, Ga, In, Ge, Sn or Sb, HSE06's gap was nearly always narrower than the measured one, by 0.55 eV on average.", "The remaining notes are on the crystal's structure and ground state.", "The gap in r²SCAN is typically 20 to 30% too narrow, by our tests."], "structure": {"cell": {"a": 5.756, "b": 10.344, "c": 7.035}, "sites": [["K", "8d", 0.2334, 0.0879, 0.1135], ["Sn", "4c", 0.2683, 0.25, 0.6602], ["O", "4c", 0.3401, 0.25, 0.392], ["O", "8d", 0.0075, 0.1207, 0.7262]], "relaxed_in": "r²SCAN", "starting_structure": "a measured one from the Crystallography Open Database"}, "values": {"refractive_index_at_long_wavelengths": 1.71, "electronic_permittivity": 2.94, "refractive_index_at_589_nm": 1.75, "refractive_index_at_589_nm_by_polarisation": {"along a": 1.77, "along b": 1.73, "along c": 1.73}, "birefringence_at_long_wavelengths": 0.034, "birefringence_at_589_nm": 0.039, "abbe_number": 31, "onset_of_direct_absorption_at_1_per_μm_eV": 4.08, "onset_above_band_gap_eV": 0.15, "onset_of_direct_absorption_at_10_per_μm_eV": 4.9, "direct_absorption_at_589_nm_per_μm": 0, "efficiency_of_an_ideal_solar_cell_0.5_μm_thick_by_direct_absorption_percent": 0.0}, "ground_state": {"method": "r²SCAN", "program": "dft", "energy_above_hull_meV_per_atom": 0, "magnetic_order": "none"}, "notes_on_the_results": {"notes": ["Every transition is moved up by 1.02 eV, which makes the least direct gap 3.93 eV, as in HSE06. That is also its band gap.", "The transition across r²SCAN's least direct gap, at Γ, is weak: its Kane energy 2|p|²/m is 0.64 eV, as a mean over polarisations (1.9 along a, 0.00 along b and 0.00 along c). The first transition at that point whose mean Kane energy is 1 eV or more lies 0.44 eV higher.", "Some polarisation reaches 1 per μm at 3.95 eV, and at 4.39 eV all of them do, a spread of 0.44 eV. By axis, it is first reached at 3.95 eV along a, 4.34 eV along b and 4.39 eV along c.", "Up to 11 eV, the mean ε₂, smoothed, has peaks of 1.8 at 5.9 eV and 3.6 at 9.9 eV."]}, "run_times": {"this_property": ["HSE06 single point with band energies (24 atoms, 24 k-points, bands at 4 k-points): 42 s on 16 vCPUs (AMD EPYC).", "r²SCAN single point with independent-particle optics, 2 runs (24 atoms, 54 k-points): 35 s (1 k-point for the optics, 41 empty bands) and 15 min (84 empty bands) on 4 vCPUs (AMD EPYC).", "Together these used 74 vCPU-minutes."]}}